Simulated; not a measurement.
{"film": "amorphous In–Ga–Zn oxide (In:Ga:Zn = 3:2:1)", "defect": "a proton", "series": "Protons in whole cells of amorphous In–Ga–Zn oxides, from film to film", "method": "Plane-wave PAW DFT in our DFT code, at the one k-point (¼, ¼, ¼) and at the film's own fixed lattice. r²SCAN found the structures, with the middle of a smooth cutoff at 330 eV in the searches and then at 540 eV. HSE06, DD-PBE0 and HISS are single points at those structures, at 510 eV. DD-PBE0 has 1/ε∞ = 0.267 of exact exchange, by the film's calculated ε∞, and HISS is a double range-separated hybrid. An even number of electrons was relaxed without spin, and then tested for a lower magnetic state in r²SCAN, but not in the hybrids. \"HSE06, relaxed\" has each structure converged again in HSE06. The search alone was at the k-point (½, ½, ½). A site is named by the metals about its O in the perfect film. The proton was relaxed from three starts on every O, and from more on the lower ones, with no anneal of the film. The hydride was relaxed in holes throughout the cell, and again about the lowest. A minimum or a hop wasn't kept if its atoms that move over 0.5 Å are 20 or more, and form a chain across the cell, and so join their own images. A glass can relax for good when it's disturbed. So at low or limiting minima the defect was undone and the film relaxed, and any gain of over 0.05 eV was added back there, and at each minimum that is nearer to that film than to the first. That test can miss a gain, so a low site may still owe some of its depth to one. It can also find a gain that a form hadn't taken, which puts that form too high. At −1, H was also searched throughout the cell as a hydroxyl beside two electrons that metals trap, mostly by drawing two metals together as the O between them made way. That search was at (¼, ¼, ¼), and passed over any form whose undoing left the glass itself lower. Each such form has its own correction for images. It had no hops, so how fast it arises is unknown. Hops between those minima were then tried in rounds, the likeliest to carry the flow first, by nudged elastic bands or from guessed saddles, and each saddle was converged and relaxed down both sides. It gets the lesser of their gains, and lies no lower than either. A converged elastic band also joins its own ends, at its top, and a low one that failed to was run longer, with twice the images. A band can step over a narrow saddle or a gain, or pass through a minimum or a hop that spans the cell, and so may join its ends too low. The search paired only minima whose O lie within 3.5 Å in the perfect film, and tried at most two hops between two O. But the film can shift two O together, so a last stage also allowed pairs whose O lie further apart, and any hop that was guessed to be low. It tried those that were likely to lower the way across, in up to six rounds. The long-range barrier is the top of the lowest way that was found from a site to its own periodic image, over the cell's lowest site, without the zero-point energy. The diffusivity D is that of one defect in equilibrium on the whole periodic network, as the mean of three axes. The search aims at the lowest way in any direction, so D is often that of one channel, which repeats from cell to cell. Rates are from harmonic transition-state theory with quantum modes and no thermal expansion, times Skodje and Truhlar's tunnelling factor for a parabolic barrier. A prefactor is one saddle's rate divided by exp(−barrier/kT), so it includes the zero-point energy, which the barrier leaves out. Every method's rate has r²SCAN's prefactor, in which any other mode within 15 cm⁻¹ of zero counts as 15. The modes are the whole cell's, at the search's settings. A site's share of the time includes its vibrations' free energy, and a rate from the lowest site counts only for that site's share. Only the sites and saddles that matter most were converged at 540 eV, and have their own hybrids and modes. The rest keep the search's energies, moved as those moved on average, though a hybrid can reorder them by a few tenths of an eV. A linear fit of ours, of the hybrids' energies to interatomic distances, then picked any further minima of charge +1 that a hybrid might put under the lowest, and up to three of those were converged too. One was passed over if it lay in another relaxed film, or if its own or a neighbour's undoing showed a gain in r²SCAN, or by that fit one of over half its depth in a hybrid. No value is the fit's. It also picked saddles to converge, where their assumed heights made a hybrid's way across seem too low or too high. A step's free energy is never taken as lower than that of either end. Where unconverged minima more than halved D in that way, the weightiest were converged too. A missed hop would make D too low, and a missed deeper site too high. A real film also has rarer and deeper sites than one cell, and other defects that trap, so fewer defects should move more slowly there. A formation energy has the Fermi level at the same method's conduction edge, with the atoms at rest, counts O from ½O₂ and H from ½H₂, and has Kumagai and Oba's correction for a charge's images, as the mean over the cell's converged structures at that charge. The level is the Fermi level at which the lowest forms that were found at the two charges tie, wherever they lie in the cell. It's counted from that edge, so one in the gap is negative. D at the edge is for the Fermi level at the conduction edge, if the proton freely becomes the cell's lowest hydride or, where that was searched, its lowest hydroxyl beside two trapped electrons, which are assumed not to move. It counts H's own three modes in each. A hydride can in fact hop, which may raise it by several decades where the (+1/−1) level is in the gap, while a lower form at −1 would lower it. In, Ga and Zn count as bonded to O within 2.65, 2.35 and 2.5 Å, and to H within 2.45, 2.2 and 2.25. A bond to O is broken or made if it passes that by 0.15 Å on both sides.", "film's_making": "The film is modelled by 8 cubic, periodic and stoichiometric cells of 174 atoms, with no surface and no hydrogen of their own. A learned potential cooled each from a melt, at 10 K/ps from 1,900 to 700 K, at no pressure. r²SCAN relaxed the cells to zero pressure, though a cube keeps a shear stress of about 1 GPa, and aged them: it put a vacancy (neutral, and +2) or a proton at each O, or a hydride beside each metal atom, relaxed, undid that and relaxed again, and kept any form that was over 0.04 eV lower with no O–O or metal–metal bond. A wider search can still find lower ones. A sputtered or ALD film isn't made so, and its structure may differ.", "known_errors": "In six cells of different compositions, r²SCAN's search went on with more starts at every O and about 70% more hops, but within its limits on which minima it pairs. That moved the barrier by at most 0.04 eV (3%), and D at 300 °C by at most 0.4 of a decade. An anneal by a learned potential, of 32 ps at up to 900 K, then led to a deeper site in two, by 0.12 and 0.18 eV (9 and 15% of the barrier, and about a decade in D), or in all six, by up to 0.5, if changes that span the cell count. In 14 cells the lowest site and the two weightiest saddles were converged again in a cell eight times as large, in r²SCAN at the lower cutoff and with no new search. The heights of 27 saddles moved by 0.12 eV (root mean square; 9% of the mean barrier), and by up to 0.3, while 1 didn't converge. None of those cells was of lowered density. Some of a site's depth in a hybrid may be a gain of the film's that r²SCAN lacks. The remaining tests were of single hops in such films. At the full cutoff and with opposite finite differences, 12 hops' r²SCAN prefactors moved by 0.08 of a decade (root mean square; 20%), but the harmonic approximation itself wasn't tested. At the same structures, 31 r²SCAN barriers differed in VASP by 0.05 eV (root mean square; 6%). Against the RPA at the same structures, 36 barriers of defects with H were on average 12% lower in r²SCAN, and 7 to 8% in HSE06 and DD-PBE0, while HISS's scattered by 12%. For 24 of bare vacancies, the root mean square difference was 5% in HSE06 and DD-PBE0, 10% in r²SCAN and 14% in HISS.", "lab_check": "For H⁺ in crystalline In₂O₃, HSE06's diffusivity at 450 °C was 6 times the measured one, within our bar of 30 times, but its activation energy was 44% (0.21 eV) too high, which misses our bar of 25%. In amorphous InGaZnO₄, HSE06's diffusivity (a geometric mean of eight cells) was off from four measured ones by a factor of 12 (from the logarithms' root mean square), within the bar of 30, being about 12 times too low at 100 °C and 19 times too high at 400. Its activation energy was 54% (0.44 eV) over the slope through those four, which misses the bar of 25%, and the other methods' were 46 to 68% over. The search was widened after the first comparison, in which HSE06 had a factor of 14 and 61%. The four are from one study, by way of a later paper's figure, of films rich in H whose ratio we took to be 1:1:1, and don't lie on one line: deuterium's slope up to 200 °C is 0.89 eV, and H's from 300 °C is 1.29. In crystalline ZnO, where we set no bar as measured slopes disagree, HSE06's diffusivity at 300 °C was about 85 times two measured ones, which traps may lower. Models of films' anneals and transistors' drift that were built on like calculations have missed their tests against measurements.", "cell": {"name": "cell 1", "atoms": "In36 Ga24 Zn12 O102", "side_Å": 13.07, "film's_density_g/cm³": 6.15, "defects_per_cm³": "4e+20"}, "search": "456 relaxations and 376 tried hops (16 of them in the last stage) gave 299 minima and 313 saddles that were kept. Of those, 7 sites and 17 tops were converged at 540 eV and kept, which in r²SCAN at 300 °C have 87% of the defect's time and 83% of the resistance. The main ones are given.", "lowest_sites": [{"site": "O 73 (In2Ga)", "hydrogen": [{"nearest_O_Å": 1.02, "next_O_Å": 1.57, "between_those_O_Å": 2.59, "nearest_O's_metals": "Ga at 1.87 Å (4 O), In at 2.07 Å (6 O)", "Bader_charge_e": 0.64}], "film's_change": {"furthest_move": "Ga by 1.33 Å", "move_over_0.5_Å": "1 Ga and 1 O", "bonds_broken": "1 In–O and 1 Ga–O", "bonds_made": "1 Ga–O"}, "over_the_lowest_eV": {"r²SCAN": 0.0, "HSE06": 0.0, "DD-PBE0": 0.0, "HISS": 0.1, "HSE06, relaxed": 0.0}, "share_of_the_defect's_time_in_r²SCAN": {"100 °C": "84%", "400 °C": "41%"}}, {"site": "O 73 (In2Ga)", "hydrogen": [{"nearest_O_Å": 1.013, "next_O_Å": 1.61, "between_those_O_Å": 2.62, "nearest_O's_metals": "Ga at 1.89 Å (4 O), In at 2.12 Å (6 O)", "Bader_charge_e": 0.64}], "film's_change": {"furthest_move": "O by 0.44 Å", "bonds_broken": "1 In–O"}, "over_the_lowest_eV": {"r²SCAN": 0.07, "HSE06": 0.08, "DD-PBE0": 0.08, "HISS": 0.21, "HSE06, relaxed": 0.1}, "share_of_the_defect's_time_in_r²SCAN": {"100 °C": "6%", "400 °C": "9%"}}, {"site": "O 166 (In3Zn)", "hydrogen": [{"nearest_O_Å": 0.97, "next_O_Å": 1.94, "between_those_O_Å": 2.8, "nearest_O's_metals": "Zn at 1.96 Å (5 O), In at 2.19 Å (5 O), In at 2.31 Å (5 O)", "Bader_charge_e": 0.61}], "film's_change": {"furthest_move": "Ga by 1.39 Å", "move_over_0.5_Å": "1 Ga, 1 In and 5 O", "bonds_broken": "2 In–O and 1 Ga–O", "bonds_made": "1 In–O and 1 Ga–O"}, "over_the_lowest_eV": {"r²SCAN": 0.12, "HSE06": 0.03, "DD-PBE0": 0.01, "HISS": 0.0, "HSE06, relaxed": 0.04}, "share_of_the_defect's_time_in_r²SCAN": {"100 °C": "2%", "400 °C": "8%"}}], "lowest_way_across_in_r²SCAN": {"steps": 14, "sites": "O 95 (InGaZn), O 129 (InGaZn), O 97 (InGaZn), O 156 (In3), O 126 (InGaZn), O 113 (In2Zn), O 170 (In2Ga), O 161 (In2Zn), O 95 (InGaZn)"}, "limiting_steps": [{"step": "the proton moves to another O", "top": "a saddle", "sites": ["InGaZn", "InGaZn"], "H_moves_Å": 1.38, "film's_change": {"furthest_move": "Zn by 0.85 Å", "move_over_0.5_Å": "1 Zn", "bonds_broken": "1 Zn–O", "bonds_made": "1 Zn–O"}, "hydrogen": [{"nearest_O_Å": 1.193, "next_O_Å": 1.3, "between_those_O_Å": 2.46, "nearest_O's_metals": "Ga at 1.96 Å (5 O), Zn at 1.97 Å (4 O), In at 2.27 Å (6 O)", "Bader_charge_e": 0.61}], "atoms_within_3.5_Å_of_the_moving_H_xyz": "H 0.00 0.00 0.00; O 0.82 0.22 -0.84; O -0.88 -0.63 0.72; Zn 1.34 -1.57 -0.20; O -1.38 1.94 0.11; In -0.88 1.28 -1.90; Ga -2.31 -1.12 -0.35; O -1.68 -0.71 -2.00; Ga 2.19 1.62 -0.92; In -1.95 0.62 2.01; O 2.41 -1.25 1.30; O 0.65 2.67 -1.64; O 0.36 -3.06 -1.02; O 2.01 2.52 0.65; In 0.08 3.36 0.60", "imaginary_wavenumber_cm⁻¹": 1007, "over_the_lowest_site_eV": {"r²SCAN": 1.14, "HSE06": 1.21, "DD-PBE0": 1.23, "HISS": 1.46, "HSE06, relaxed": 1.24}, "prefactor_from_r²SCAN's_lowest_site_THz": {"100 °C": 290.0, "200 °C": 120.0, "300 °C": 71.0, "400 °C": 51.0}, "share_of_the_network's_resistance_in_r²SCAN": {"100 °C": "40%", "400 °C": "20%"}}, {"step": "the proton moves to another O", "top": "a saddle", "sites": ["In2Zn", "InGaZn"], "H_moves_Å": 3.18, "film's_change": {"furthest_move": "O by 0.45 Å"}, "hydrogen": [{"nearest_O_Å": 1.218, "next_O_Å": 1.24, "between_those_O_Å": 2.45, "nearest_O's_metals": "Zn at 2.00 Å (4 O), In at 2.18 Å (5 O), In at 2.59 Å (6 O)", "Bader_charge_e": 0.6}], "atoms_within_3.5_Å_of_the_moving_H_xyz": "H 0.00 0.00 0.00; O -0.22 0.45 1.11; O 0.34 -0.42 -1.11; Zn -2.01 0.69 0.25; In 1.87 0.98 0.82; Zn -0.69 -2.08 -1.10; O 1.12 2.36 -0.73; Ga 0.74 0.59 -2.59; O -2.46 -1.16 -0.70; O -1.69 2.00 -1.17", "imaginary_wavenumber_cm⁻¹": 965, "over_the_lowest_site_eV": {"r²SCAN": 1.16, "HSE06": 1.24, "DD-PBE0": 1.26, "HISS": 1.51, "HSE06, relaxed": 1.25}, "prefactor_from_r²SCAN's_lowest_site_THz": {"100 °C": 430.0, "200 °C": 160.0, "300 °C": 91.0, "400 °C": 63.0}, "share_of_the_network's_resistance_in_r²SCAN": {"100 °C": "37%", "400 °C": "9%"}, "sets_the_barrier_in": ["r²SCAN"]}, {"step": "the proton turns on its O", "top": "a saddle", "sites": ["In2Zn"], "H_moves_Å": 2.36, "film's_change": {"furthest_move": "O by 0.43 Å"}, "hydrogen": [{"nearest_O_Å": 0.97, "next_O_Å": 2.11, "between_those_O_Å": 2.82, "nearest_O's_metals": "In at 2.13 Å (6 O), In at 2.23 Å (5 O), Zn at 2.42 Å (4 O)", "Bader_charge_e": 0.56}], "atoms_within_3.5_Å_of_the_moving_H_xyz": "H 0.00 0.00 0.00; O -0.81 0.15 -0.52; Zn 0.03 -1.90 0.46; O 1.60 -1.31 -0.39; O 0.40 -0.82 2.08; In -0.29 2.22 -0.45; O 1.92 1.85 0.08; O -0.32 2.16 1.79; In 2.83 -0.12 0.81; In -2.96 0.33 0.04; In -0.74 0.62 3.14; O -2.47 2.42 -0.15", "imaginary_wavenumber_cm⁻¹": 524, "over_the_lowest_site_eV": {"r²SCAN": 1.18, "HSE06": 1.24, "DD-PBE0": 1.25, "HISS": 1.44, "HSE06, relaxed": 1.27}, "prefactor_from_r²SCAN's_lowest_site_THz": {"100 °C": 50.0, "200 °C": 51.0, "300 °C": 53.0, "400 °C": 56.0}, "share_of_the_network's_resistance_in_r²SCAN": {"100 °C": "7%", "400 °C": "13%"}}, {"step": "the proton moves to another O", "top": "a saddle", "sites": ["In2GaZn", "In3Zn"], "H_moves_Å": 1.34, "film's_change": {"furthest_move": "In by 0.33 Å"}, "hydrogen": [{"nearest_O_Å": 1.188, "next_O_Å": 1.31, "between_those_O_Å": 2.48, "nearest_O's_metals": "Ga at 1.97 Å (4 O), In at 2.22 Å (5 O), In at 2.34 Å (6 O)", "Bader_charge_e": 0.62}], "atoms_within_3.5_Å_of_the_moving_H_xyz": "H 0.00 0.00 0.00; O 0.33 1.08 0.35; O -0.46 -1.05 -0.64; Zn -2.21 -0.77 0.11; Ga -0.13 2.24 -1.17; O 1.79 -1.50 1.10; In 1.70 -1.65 -1.02; O -2.07 0.28 1.80; In -1.16 2.28 1.49; O -1.69 1.53 -1.96; O 2.30 0.03 -2.04; In 2.31 1.63 1.47; O -0.97 -2.43 1.99", "imaginary_wavenumber_cm⁻¹": 971, "over_the_lowest_site_eV": {"r²SCAN": 1.18, "HSE06": 1.21, "DD-PBE0": 1.22, "HISS": 1.41, "HSE06, relaxed": 1.21}, "prefactor_from_r²SCAN's_lowest_site_THz": {"100 °C": 1000.0, "200 °C": 480.0, "300 °C": 300.0, "400 °C": 230.0}, "share_of_the_network's_resistance_in_r²SCAN": {"100 °C": "0%", "400 °C": "0%"}, "sets_the_barrier_in": ["HSE06", "HISS", "HSE06, relaxed"]}, {"step": "the proton turns on its O", "top": "a saddle", "sites": ["In2Ga"], "H_moves_Å": 2.44, "film's_change": {"furthest_move": "O by 0.68 Å", "move_over_0.5_Å": "1 O"}, "hydrogen": [{"nearest_O_Å": 0.962, "next_O_Å": 2.68, "between_those_O_Å": 3.28, "nearest_O's_metals": "In at 2.08 Å (5 O), In at 2.18 Å (5 O)", "Bader_charge_e": 0.56}], "atoms_within_3.5_Å_of_the_moving_H_xyz": "H 0.00 0.00 0.00; O -0.76 0.08 -0.58; Ga 2.10 0.94 1.10; In -0.41 -1.29 -2.24; In -2.56 0.36 0.43; O 2.38 1.02 -0.68; O 0.85 -2.67 0.83; O 0.93 2.20 1.77; O 0.90 0.22 -2.95; O 1.85 -0.22 2.55; O 1.38 -2.32 -1.90; Zn 0.78 -2.05 2.58; In 2.68 -0.61 -1.99; O -1.86 1.19 2.61; In 0.12 1.00 3.27", "imaginary_wavenumber_cm⁻¹": 405, "over_the_lowest_site_eV": {"r²SCAN": 1.32, "HSE06": 1.22, "DD-PBE0": 1.21, "HISS": 1.3, "HSE06, relaxed": 1.25}, "prefactor_from_r²SCAN's_lowest_site_THz": {"100 °C": 2.0, "200 °C": 2.7, "300 °C": 3.2, "400 °C": 3.7}, "share_of_the_network's_resistance_in_r²SCAN": {"100 °C": "0%", "400 °C": "0%"}, "sets_the_barrier_in": ["DD-PBE0"]}], "long-range_barrier_eV": {"r²SCAN": 1.16, "HSE06": 1.21, "DD-PBE0": 1.21, "HISS": 1.41, "HSE06, relaxed": 1.21}, "its_range_across_methods": {"eV": 0.25, "percent_of_their_mean": 20}, "that_barrier_plus_the_lowest_site's_formation_energy_eV": {"r²SCAN": -0.07, "HSE06": 0.12, "DD-PBE0": 0.48, "HISS": 0.51, "HSE06, relaxed": 0.15}, "level_(+1/−1)_between_the_lowest_forms,_with_H⁻_alone_at_−1,_from_the_conduction_edge_eV": {"r²SCAN": 1.06, "HSE06": 0.88, "DD-PBE0": 0.51, "HISS": 0.55, "HSE06, relaxed": 0.85}, "that_level_with_the_lower_of_H⁻_and_a_hydroxyl_beside_two_trapped_electrons_eV": {"r²SCAN": 0.68, "HSE06": 0.51, "DD-PBE0": 0.15, "HISS": 0.31, "HSE06, relaxed": 0.47}, "methods_agree_on_that_one's_sign": true, "diffusivity": {"100 °C": {"log10_of_D_in_cm²/s": {"r²SCAN": -15.5, "HSE06": -16.5, "DD-PBE0": -16.7, "HISS": -18.8, "HSE06, relaxed": -16.6}, "range_in_decades": 3.4, "log10_of_D_at_the_edge": "the same", "proton's_over_deuteron's_in_r²SCAN": 3.4}, "200 °C": {"log10_of_D_in_cm²/s": {"r²SCAN": -12.6, "HSE06": -13.4, "DD-PBE0": -13.6, "HISS": -15.3, "HSE06, relaxed": -13.4}, "range_in_decades": 2.7, "log10_of_D_at_the_edge": "the same", "proton's_over_deuteron's_in_r²SCAN": 2.3}, "300 °C": {"log10_of_D_in_cm²/s": {"r²SCAN": -10.7, "HSE06": -11.4, "DD-PBE0": -11.6, "HISS": -13.0, "HSE06, relaxed": -11.4}, "range_in_decades": 2.3, "log10_of_D_at_the_edge": "the same", "proton's_over_deuteron's_in_r²SCAN": 1.9}, "400 °C": {"log10_of_D_in_cm²/s": {"r²SCAN": -9.4, "HSE06": -10.0, "DD-PBE0": -10.2, "HISS": -11.4, "HSE06, relaxed": -9.9}, "range_in_decades": 2.0, "log10_of_D_at_the_edge": "the same", "proton's_over_deuteron's_in_r²SCAN": 1.7}}, "Arrhenius_fit_of_D": {"activation_energy_eV": {"r²SCAN": 1.01, "HSE06": 1.08, "DD-PBE0": 1.09, "HISS": 1.24, "HSE06, relaxed": 1.11}, "log10_of_D0_in_cm²/s": {"r²SCAN": -1.8, "HSE06": -2.0, "DD-PBE0": -2.0, "HISS": -2.1, "HSE06, relaxed": -1.6}}, "notes": ["The defect was undone at 52 minima of charge +1, and the film gained under 0.05 eV at each."], "run_times": ["rough r²SCAN relaxations of a search, in our DFT code, 2 runs (174 atoms): 31 to 47 s each on 8 vCPUs (AMD EPYC, Intel Xeon).", "rough r²SCAN searches for saddles, from guesses or nudged elastic bands, with their descents, in our DFT code, 120 runs (175 atoms): 26 to 137 s each on one H200.", "rough r²SCAN relaxations of a search, in our DFT code, 56 runs (174 atoms): 7 to 19 s each on one H200.", "rough r²SCAN searches for saddles, from guesses or nudged elastic bands, with their descents, in our DFT code, 16 runs (175 atoms): 167 to 804 s each on 8 vCPUs (AMD EPYC, Intel Xeon).", "r²SCAN relaxation and single point, in our DFT code, 7 runs (175 atoms): 12 to 15 s each on one H200.", "single points in HSE06, DD-PBE0, HISS, with the search for lower states, in our DFT code, 18 runs (175 atoms): 38 to 60 s each on one H200.", "HSE06 relaxation and single point, in our DFT code, 7 runs (175 atoms): 22 to 36 s each on one H200.", "the whole cell's rough r²SCAN force constants, by finite differences, in our DFT code, 18 runs (175 atoms): 127 to 236 s each on one H200.", "r²SCAN saddle search and single point, in our DFT code, 11 runs (175 atoms): 13 to 26 s each on one H200.", "HSE06 saddle search and single point, in our DFT code, 11 runs (175 atoms): 27 to 83 s each on one H200.", "the molecule H₂ in each method, in our DFT code (2 atoms): 179 s on 8 vCPUs (AMD EPYC).", "r²SCAN saddle search and single point, in our DFT code, 6 runs (175 atoms): 246 to 906 s each on 8 vCPUs (AMD EPYC, Intel Xeon).", "single points in HSE06, DD-PBE0, HISS, with the search for lower states, in our DFT code, 6 runs (175 atoms): 40 to 57 s each on one H100.", "HSE06 saddle search and single point, in our DFT code, 6 runs (175 atoms): 30 to 41 s each on one H100.", "the whole cell's rough r²SCAN force constants, by finite differences, in our DFT code, 6 runs (175 atoms): 156 to 244 s each on one H100."]}